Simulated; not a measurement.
{"formula": "ScPdSn2", "space_group": "I4/mmm", "property": "electric field gradients and quadrupole couplings", "method": {"name": "r²SCAN", "program": "our DFT code", "known_error": "In our tests on 74 crystals, 83 quadrupole couplings of various elements lay typically 10% from the measured ones, and within 25% four times in five, though small ones can be far off."}, "notes": ["The gradients are for atoms at rest. Vzz is the tensor's principal value of largest size. A coupling is the size of eQVzz/h, for the isotope's tabulated quadrupole moment Q (Stone, IAEA, INDC(NDS)-0833, 2021). A site's number counts its element's sites in the structure's order.", "Spin–orbit coupling is left out, which can move the gradients at and beside Sn. In our tests it moved some heavy elements' by next to nothing, and Bi's in Bi₂Se₃ by over half.", "The gradient at Pd is what is left of large parts that cancel. In our repeats of gradients over 0.3 × 10²¹ V/m² that passed our other checks, our DFT code's and VASP's sizes differed by over a quarter at 3 of 36 sites of Pd and 12 of 55 of Pt.", "The remaining notes are on the crystal's structure and ground state.", "r²SCAN puts grey tin, the reference for Sn, about 0.1 eV per atom too far below white tin, the metal (against the real difference in Mehl et al., arXiv:2010.07168). So a metal's formation energy can be about 0.1 eV too high for each Sn atom, as our fit to measured intermetallics also finds, with a wide scatter. That changes its energy above the hull only where elemental Sn is a competing phase."], "caution": "Some of these results are doubtful; see the notes after them.", "values": {"sites": {"Sc": {"Vzz_1e21_V_per_m2": 0.05, "asymmetry": 0.0, "Vzz_axis": "along c", "isotope": "45Sc", "quadrupole_coupling_size_MHz": 0.275, "highest_NQR_line_MHz": 0.059}, "Pd": {"Vzz_1e21_V_per_m2": 1.9, "asymmetry": 0.0, "isotope": "105Pd", "quadrupole_coupling_size_MHz": 30.4, "highest_NQR_line_MHz": 9.11}, "Sn1": {"Vzz_1e21_V_per_m2": 19.2, "asymmetry": 0.14}, "Sn2": {"Vzz_1e21_V_per_m2": 13.2, "asymmetry": 0.0}}}, "structure": {"cell": {"a": 4.506, "c": 16.38}, "sites": [["Sc", "4e", 0, 0, 0.1299], ["Pd", "4d", 0, 0.5, 0.25], ["Sn", "4c", 0, 0.5, 0], ["Sn", "4e", 0, 0, 0.3448]], "relaxed_in": "r²SCAN", "starting_structure": "a calculated one from the Alexandria database"}, "ground_state": {"method": "r²SCAN", "program": "our DFT code", "energy_above_hull_meV_per_atom": 91, "magnetic_order": "none"}, "notes_on_the_results": {"notes": ["At Sc, a coarser mesh of k-points changes the gradient by 15%.", "At Pd, Sn1 and Sn2, a coarser mesh of k-points may change the gradient by up to a quarter, or by 0.04 × 10²¹ V/m² where it is small."]}, "run_times": {"this_property": ["Our DFT code, r²SCAN single point with electric field gradients (8 atoms, 2,700 k-points): 7 s on 16 vCPUs (AMD EPYC).", "Our DFT code, r²SCAN single point with electric field gradients (8 atoms, 1,125 k-points): 22 s on 4 vCPUs (AMD EPYC).", "Together these used 3.3 vCPU-minutes."]}}